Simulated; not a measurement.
{"formula": "Sr2Au2Al", "space_group": "C2/m", "property": "electric field gradients and quadrupole couplings", "method": {"name": "r²SCAN", "program": "dft", "known_error": "These runs use's own PAW data, which differ from the ground state's."}, "notes": ["The gradients are for atoms at rest. Vzz is the tensor's principal value of largest size. A coupling is the size of eQVzz/h, for the isotope's tabulated quadrupole moment Q (Stone, IAEA, INDC(NDS)-0833, 2021). A site's number counts its element's sites in the structure's order.", "Spin–orbit coupling is left out, which can move the gradients at and beside Au. In our tests it moved some heavy elements' by next to nothing, and Bi's in Bi₂Se₃ by over half."], "caution": "Some of these results are doubtful; see the notes after them.", "values": {"sites": {"Sr1": {"Vzz_1e21_V_per_m2": 4.11, "asymmetry": 0.52, "isotope": "87Sr", "quadrupole_coupling_size_MHz": 30.3, "highest_NQR_line_MHz": 4.94}, "Sr2": {"Vzz_1e21_V_per_m2": 2.97, "asymmetry": 0.82, "isotope": "87Sr", "quadrupole_coupling_size_MHz": 21.9, "highest_NQR_line_MHz": 3.45}, "Au1": {"Vzz_1e21_V_per_m2": -19.3, "asymmetry": 0.5, "Vzz_axis": "along b", "isotope": "197Au", "quadrupole_coupling_size_MHz": 255, "highest_NQR_line_MHz": 133}, "Au2": {"Vzz_1e21_V_per_m2": -27.5, "asymmetry": 0.72, "Vzz_axis": "towards a neighbouring Al", "isotope": "197Au", "quadrupole_coupling_size_MHz": 364, "highest_NQR_line_MHz": 197}, "Al": {"Vzz_1e21_V_per_m2": 1.54, "asymmetry": 0.28, "isotope": "27Al", "quadrupole_coupling_size_MHz": 5.45, "highest_NQR_line_MHz": 1.61}}}, "structure": {"cell": {"a": 11.918, "b": 4.513, "c": 11.349, "beta": 118.97}, "sites": [["Sr", "4i", 0.0041, 0, 0.1667], ["Sr", "4i", 0.1855, 0, 0.61], ["Au", "4i", 0.3426, 0, 0.9327], ["Au", "4i", 0.4984, 0, 0.6294], ["Al", "4i", 0.2783, 0, 0.1279]], "relaxed_in": "r²SCAN", "starting_structure": "a calculated one from the Alexandria database"}, "ground_state": {"method": "r²SCAN", "program": "dft", "energy_above_hull_meV_per_atom": 36, "magnetic_order": "none"}, "notes_on_the_results": {"notes": ["By Löwdin's projections in the DFT code, Au1's d orbitals hold 9.61 electrons, and dxy + dx²−y² − (dxz + dyz)/2 − dz² is +0.04, with z along the axis of Vzz; Au2's d orbitals hold 9.68 electrons, and dxy + dx²−y² − (dxz + dyz)/2 − dz² is +0.02, with z along the axis of Vzz. These counts move charge from anions to cations, so they compare only between sites with like neighbours, and to about 0.03 electron. A positive imbalance makes Vzz more positive, but uneven p orbitals, which aren't counted, often outweigh it.", "The gradient at Au1 and Au2 is less sure than the known error says. Those of linear gold(I) were 11 to 38% too small, and those of square-planar gold(III) up to 1.9 mm/s off, most of all where the measured one is near zero.", "At Sr1, Sr2 and Al, a coarser mesh of k-points may change the gradient by up to a quarter, or by 0.04 × 10²¹ V/m² where it is small.", "Where the asymmetry is near 1, Vzz's sign and axis say little."]}, "run_times": {"this_property": ["r²SCAN single point with electric field gradients (10 atoms, 1,512 k-points): 1.8 min on 16 vCPUs (Intel Xeon).", "r²SCAN single point with electric field gradients on a coarser k-mesh as a check (10 atoms, 810 k-points): 5.4 min on 4 vCPUs (Intel Xeon).", "r²SCAN single point (10 atoms, 384 k-points): 27 s on 16 vCPUs (Intel Xeon).", "Together these used 57 vCPU-minutes."]}}